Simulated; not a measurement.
{"formula": "CsGdSeS", "space_group": "P6_3mc", "property": "Mössbauer parameters", "of": {"nucleus": "155Gd"}, "method": {"name": "r²SCAN+rVV10", "program": "dft", "known_error": "In our tests its isomer shifts missed 17 measured ones by 0.02 mm/s on average, of a range of 0.7."}, "notes": ["The parameters are for atoms at rest. Velocities are for the γ ray of 86.5 keV. The coupling is eQVzz, for the ground level's tabulated quadrupole moment Q of +1270 mb (Stone, IAEA, INDC(NDS)-0833, 2021).", "The isomer shift is against a source in SmPd₃, from the density at the nucleus by a straight line that is fitted to the measured shifts of 17 sites. Thirteen of those sites are in closely related silicides, and none is in an oxide. In our tests on three metals, Vzz was 0.4 to 1.6 times the measured one.", "Spin–orbit coupling is left out, which can move the gradients at and beside Gd. In our tests it moved some heavy elements' by next to nothing, and Bi's in Bi₂Se₃ by over half.", "The gradients are those of the magnetic state, whose order, uneven filling of the orbitals or slight distortion can give a site a gradient or an asymmetry that the structure's symmetry forbids.", "The remaining notes are on the crystal's structure and ground state.", "The gap in r²SCAN+rVV10 is typically 20 to 30% too narrow, by our tests.", "r²SCAN+rVV10 can choose the wrong magnetic order, or give one to a crystal that really has none."], "structure": {"cell": {"a": 4.176, "c": 16.322}, "sites": [["Cs", "2b", "1/3", "2/3", 0], ["Gd", "2a", 0, 0, 0.2427], ["Se", "2b", "1/3", "2/3", 0.3415], ["S", "2b", "1/3", "2/3", 0.6548]], "relaxed_in": "r²SCAN+rVV10", "starting_structure": "a calculated one from the Open Quantum Materials Database"}, "values": {"sites": {"Gd": {"isomer_shift_mm_per_s": 0.52, "quadrupole_coupling_mm_per_s": 2.06, "Vzz_1e21_V_per_m2": 4.67, "asymmetry": 0.01, "Vzz_axis": "along c"}}}, "ground_state": {"method": "r²SCAN+rVV10", "program": "dft", "energy_above_hull_meV_per_atom": 4, "magnetic_order": "antiferromagnetic"}, "notes_on_the_results": {"notes": ["No hyperfine field is given, since in our tests at Eu and Gd its contact part was 3 to 8 times the whole measured field."]}, "run_times": {"this_property": ["r²SCAN+rVV10 single point with electric field gradients (16 atoms, 150 k-points, spin-polarised): 60 s on 16 vCPUs (AMD EPYC)."]}}